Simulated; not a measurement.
{"material": "amorphous SiO₂/largely crystalline HfO₂ with an oxide layer of 75% Nb and 25% Dy", "family": "dipole layers between amorphous silica and largely crystalline hafnia", "design": {"dopant": "Dy", "codopant": "Nb", "share": 75}, "added_cations_1e14_per_cm2": {"Dy": 1.81, "Nb": 5.44}, "method": "Learned potentials made this structure. NEP89 quenched the two films, and PET-MAD relaxed them, and then, with every mass set to 25 u, melted the middle of the stack at 5000 K, held it at 3200 K for 4.5 ps, cooled it to 1400 K in 9 ps and then to 100 K, and relaxed it. r²SCAN in our DFT code at 500 eV (PAW, Γ point, dipole correction) then relaxed it for up to 12 steps, towards 0.12 eV/Å. Atoms tagged 0 stayed where the potentials put them, and those tagged 2 moved as one body. The undoped stacks' and crystalline oxides' values were calculated beforehand in our DFT code, with the same PAW files. A threshold shift is the vacuum step of a blank, which is the same stack with a layer of HfO₂, less this stack's. The learned potential is poor for open 4f shells, so it melted Y in place of Dy, and only the DFT relaxation tells the two apart. There Dy is trivalent, with its 4f electrons held in the core, so their levels are left out of the gap.", "check_against_measurements": "This method missed its check: for six elements, differences between mean shifts were 0.32 V off, where 0.25 was allowed and predicting no change gives 0.44. That supports a large change's direction, and not its size. The other quantities are unchecked. Measured with Dy alone, in other stacks: about −0.25 V from a 1 nm cap, of which an unknown share reached the interface (Van Elshocht et al., Journal of Vacuum Science and Technology B 27, 209, 2009). No measured shift was compared for Nb.", "limits": "There is no silicon channel, gate metal or fixed charge, and the layer was put at the interface by hand. The potentials have no explicit long-range electrostatics. PET-MAD's energies favour large dipoles more than r²SCAN's do, so it probably exaggerates differences between layers. The slab's free faces can set its gap. The melt's height is fixed by an assumed volume for each oxide, which the added thickness mostly repeats.", "note": "This is one small glass. Its step scatters from glass to glass by 0.6 to 1.2 V, depending on the layer, so only the mean of many is a prediction. A state's shares are as our DFT code divides it among the atoms, and another division would give other shares.", "caution": "Some of these results are doubtful; see the notes after them.", "zero_of_the_shifts": "The blank only adds HfO₂ to HfO₂, which should shift nothing, yet its vacuum step lies 0.26 ± 0.05 V from that of the stack with no layer, for an unknown cause. So the zero of these shifts is unsure by about that much, and those from the blank were mostly more negative than the measured ones. This layer's mean shift is negative from the blank and positive from the stack with no layer, so the calculation doesn't show which way it moves a threshold.", "threshold_shift_of_all_cells_V": {"mean": -0.151, "standard_error": 0.07, "cells": 128, "mean_from_the_stack_with_no_layer": 0.113}, "r2SCAN": {"vacuum_step_hafnia_less_silica_eV": -1.675, "slab_gap_eV": 3.657, "highest_filled_state_shares": {"Si": 0.02, "O": 0.96, "Hf": 0.0, "Nb": 0.01, "Dy": 0.01}, "lowest_empty_state_shares": {"Si": 0.01, "O": 0.33, "Hf": 0.03, "Nb": 0.62, "Dy": 0.01}, "threshold_shift_V": 0.302, "largest_force_left_eV_per_angstrom": 0.181, "dopants": {"Dy": {"effective_coordination_number": 5.2, "oxygen_bond_angstrom": 2.269, "share_of_its_oxygens_on_Si": 0.25, "share_of_its_oxygens_on_Hf": 0.33}, "Nb": {"effective_coordination_number": 4.38, "oxygen_bond_angstrom": 1.9, "share_of_its_oxygens_on_Si": 0.36, "share_of_its_oxygens_on_Hf": 0.36}}, "Si_O_Si_bridges": 41, "oxygens_on_one_Si": 14, "O_O_bonds": 0}, "structure_from_the_learned_potentials": {"cell_angstrom": [10.5, 10.5, 30.0], "elements": "Si Si Si O Si O Si O O O O Si Si Si Si O O Si O Si Si O O Si O Si O O Si O O Si O Si O Si Si O Si Si Si O O O O O O O O Si O O O O Si O O O O O O O O O O O O O O O O O O Hf Hf O O O O O O O O O Hf O O O O O O O O Hf O O O Hf O Hf O O Hf O Hf Hf Hf O O O Hf O O Hf Hf O O Hf O O Hf Hf O O O Hf Hf O O Hf Hf O Hf O O O O Hf Hf O O Hf O O Nb Nb O O O Nb Nb O O O O O Dy Nb O O O O O O O O Dy Nb O O", "tags": "10111100011101110101110110100110100001000111000001010100100100000101011121111211211122212221211122121122112222222211222211212111121121211212122111111111111111111111111111", "positions_angstrom": [[2.927, 7.384, 11.482], [4.583, 10.281, 6.394], [5.427, 6.081, 11.277], [1.786, 7.124, 12.608], [9.16, 4.02, 17.491], [8.404, 3.933, 10.363], [7.96, 3.932, 8.78], [3.571, 0.845, 5.636], [2.392, 4.998, 7.898], [2.024, 1.647, 14.766], [5.924, 6.882, 9.958], [7.438, 5.216, 13.569], [2.43, 1.911, 6.153], [2.388, 10.457, 11.37], [4.199, 3.248, 10.605], [3.009, 0.761, 10.126], [4.439, 0.126, 7.997], [1.408, 3.625, 11.91], [9.932, 1.533, 7.653], [9.299, 4.947, 11.291], [9.792, 10.238, 11.08], [4.356, 6.967, 12.11], [4.771, 2.489, 9.175], [1.442, 7.676, 14.101], [4.894, 4.685, 10.672], [3.667, 1.329, 8.799], [2.963, 6.512, 10.108], [2.744, 3.464, 5.725], [8.448, 7.494, 6.951], [7.589, 6.264, 14.797], [0.799, 0.225, 11.402], [3.612, 7.319, 6.682], [2.614, 7.286, 15.17], [7.721, 10.218, 6.213], [0.664, 5.128, 6.033], [2.115, 6.365, 8.73], [6.062, 6.389, 8.42], [0.413, 4.748, 11.292], [2.249, 4.91, 6.274], [8.604, 1.15, 8.506], [9.87, 1.815, 6.049], [2.529, 3.366, 10.706], [10.021, 8.748, 10.508], [8.971, 6.41, 10.652], [9.361, 3.34, 5.712], [0.924, 1.578, 5.584], [7.606, 2.42, 8.322], [9.434, 7.773, 8.229], [8.337, 8.736, 5.911], [9.874, 7.368, 9.706], [4.711, 6.505, 7.56], [4.598, 2.521, 12.0], [7.852, 10.403, 7.826], [9.931, 3.157, 18.657], [9.651, 4.77, 6.455], [9.295, 4.494, 8.028], [0.655, 6.489, 9.346], [6.132, 10.405, 5.868], [3.072, 6.178, 5.625], [8.865, 4.827, 12.871], [4.128, 8.732, 6.095], [7.008, 7.414, 7.645], [8.808, 6.131, 6.121], [6.715, 4.896, 8.41], [2.352, 7.602, 7.691], [0.118, 6.945, 14.658], [8.712, 0.802, 5.47], [2.79, 8.931, 11.093], [2.51, 1.845, 7.78], [9.051, 0.722, 10.008], [6.584, 5.831, 12.359], [0.384, 2.636, 12.668], [8.648, 1.627, 24.457], [3.137, 6.734, 20.399], [8.482, 10.167, 20.463], [5.702, 8.819, 14.46], [4.445, 1.505, 20.872], [8.617, 3.378, 22.503], [7.263, 5.081, 20.809], [4.442, 3.358, 18.934], [0.963, 8.613, 24.53], [7.309, 8.466, 20.598], [6.951, 2.856, 19.643], [1.437, 7.059, 17.764], [4.772, 5.116, 22.987], [8.651, 8.62, 24.466], [8.615, 10.367, 22.511], [0.333, 9.059, 16.771], [5.892, 3.369, 22.69], [3.402, 1.62, 24.469], [8.62, 6.878, 22.501], [4.6, 5.161, 20.798], [0.647, 6.872, 22.701], [3.13, 3.473, 20.427], [2.071, 5.098, 20.166], [10.147, 4.912, 16.57], [3.403, 8.611, 24.457], [7.361, 6.869, 24.083], [1.944, 1.85, 20.186], [10.027, 5.124, 22.988], [4.038, 7.088, 18.622], [6.088, 4.227, 17.02], [7.356, 3.373, 24.083], [3.368, 6.849, 22.509], [8.372, 6.734, 20.239], [3.101, 10.274, 20.338], [10.028, 8.619, 23.0], [3.362, 10.372, 22.512], [3.363, 3.36, 22.503], [3.401, 5.107, 24.463], [10.028, 1.621, 22.995], [0.961, 1.622, 24.525], [0.958, 5.122, 24.521], [7.359, 10.371, 24.091], [5.795, 8.622, 19.187], [9.796, 5.227, 20.861], [0.64, 3.371, 22.704], [2.112, 10.367, 24.1], [6.212, 8.617, 24.515], [0.641, 10.369, 22.717], [8.712, 3.592, 20.402], [6.05, 4.788, 19.196], [6.206, 5.12, 24.512], [2.911, 4.836, 16.725], [8.648, 5.128, 24.454], [10.28, 6.978, 16.609], [5.527, 1.549, 19.107], [6.842, 0.047, 19.429], [8.46, 3.032, 16.372], [2.111, 6.863, 24.094], [0.49, 8.622, 19.009], [4.503, 8.633, 20.83], [4.771, 1.621, 22.993], [9.826, 8.553, 20.798], [6.209, 1.626, 24.516], [9.557, 1.613, 20.777], [6.588, 6.748, 18.982], [4.779, 8.615, 22.99], [0.428, 1.372, 18.91], [5.887, 10.37, 22.706], [8.847, 10.157, 12.418], [2.112, 3.367, 24.092], [5.893, 6.866, 22.692], [0.727, 1.488, 16.936], [3.245, 6.519, 16.814], [1.307, 10.414, 15.817], [2.463, 3.849, 13.234], [4.387, 10.291, 18.804], [7.097, 0.873, 14.795], [6.534, 2.954, 15.867], [3.468, 2.189, 13.556], [1.705, 10.257, 18.854], [1.212, 9.294, 14.183], [5.085, 6.607, 16.118], [3.111, 0.494, 12.723], [3.022, 10.057, 16.235], [5.097, 10.479, 15.888], [6.504, 7.704, 15.593], [6.177, 8.88, 17.119], [9.374, 7.349, 18.445], [6.791, 3.866, 14.192], [4.763, 2.12, 14.879], [9.929, 0.801, 14.85], [5.939, 1.558, 17.121], [8.36, 8.755, 15.332], [1.974, 8.386, 20.418], [0.265, 2.871, 14.811], [8.499, 10.305, 14.306], [9.67, 10.281, 18.868], [8.207, 4.832, 18.514]]}, "structure_after_r2SCAN": {"cell_angstrom": [10.5, 10.5, 30.0], "elements": "Si Si Si O Si O Si O O O O Si Si Si Si O O Si O Si Si O O Si O Si O O Si O O Si O Si O Si Si O Si Si Si O O O O O O O O Si O O O O Si O O O O O O O O O O O O O O O O O O Hf Hf O O O O O O O O O Hf O O O O O O O O Hf O O O Hf O Hf O O Hf O Hf Hf Hf O O O Hf O O Hf Hf O O Hf O O Hf Hf O O O Hf Hf O O Hf Hf O Hf O O O O Hf Hf O O Hf O O Nb Nb O O O Nb Nb O O O O O Dy Nb O O O O O O O O Dy Nb O O", "tags": "10111100011101110101110110100110100001000111000001010100100100000101011121111211211122212221211122121122112222222211222211212111121121211212122111111111111111111111111111", "positions_angstrom": [[3.033, 7.36, 11.344], [4.583, 10.281, 6.394], [5.544, 6.07, 11.326], [1.796, 7.041, 12.316], [9.16, 3.814, 17.171], [8.405, 3.92, 10.355], [7.96, 3.932, 8.78], [3.571, 0.845, 5.636], [2.392, 4.998, 7.898], [2.034, 1.487, 14.608], [6.011, 6.851, 9.981], [7.546, 5.052, 13.551], [2.43, 1.911, 6.153], [2.44, 10.393, 11.326], [4.267, 3.255, 10.587], [2.978, 0.789, 10.113], [4.439, 0.126, 7.997], [1.485, 3.626, 11.83], [9.932, 1.533, 7.653], [9.353, 4.911, 11.243], [9.854, 10.198, 11.013], [4.413, 6.95, 12.071], [4.771, 2.489, 9.175], [1.465, 7.55, 13.814], [5.055, 4.639, 10.77], [3.667, 1.329, 8.799], [3.092, 6.466, 10.004], [2.744, 3.464, 5.725], [8.448, 7.494, 6.951], [7.803, 5.971, 14.907], [0.849, 0.154, 11.409], [3.612, 7.319, 6.682], [2.666, 7.172, 14.824], [7.721, 10.218, 6.213], [0.664, 5.128, 6.033], [2.115, 6.365, 8.73], [6.062, 6.389, 8.42], [0.452, 4.701, 11.206], [2.249, 4.91, 6.274], [8.604, 1.15, 8.506], [9.87, 1.815, 6.049], [2.615, 3.44, 10.633], [10.121, 8.731, 10.435], [9.008, 6.395, 10.659], [9.361, 3.34, 5.712], [0.924, 1.578, 5.584], [7.606, 2.42, 8.322], [9.434, 7.773, 8.229], [8.337, 8.736, 5.911], [9.894, 7.348, 9.691], [4.711, 6.505, 7.56], [4.614, 2.42, 11.925], [7.852, 10.403, 7.826], [9.926, 2.917, 18.32], [9.651, 4.77, 6.455], [9.295, 4.494, 8.028], [0.68, 6.474, 9.367], [6.132, 10.405, 5.868], [3.072, 6.178, 5.625], [8.95, 4.729, 12.819], [4.128, 8.732, 6.095], [7.008, 7.414, 7.645], [8.808, 6.131, 6.121], [6.715, 4.896, 8.41], [2.352, 7.602, 7.691], [0.151, 6.751, 14.276], [8.712, 0.802, 5.47], [2.915, 8.907, 10.958], [2.51, 1.845, 7.78], [9.101, 0.718, 9.992], [6.659, 5.899, 12.496], [0.517, 2.566, 12.555], [8.581, 1.276, 24.054], [3.035, 6.371, 20.003], [8.436, 9.805, 20.064], [5.799, 8.532, 14.146], [4.377, 1.184, 20.483], [8.55, 3.027, 22.099], [7.182, 4.771, 20.43], [4.359, 3.014, 18.528], [0.896, 8.262, 24.127], [7.251, 8.116, 20.218], [6.88, 2.549, 19.246], [1.272, 6.783, 17.269], [4.705, 4.764, 22.583], [8.584, 8.268, 24.063], [8.548, 10.015, 22.107], [0.24, 8.802, 16.363], [5.825, 3.017, 22.287], [3.335, 1.268, 24.065], [8.553, 6.526, 22.098], [4.514, 4.805, 20.416], [0.58, 6.52, 22.298], [3.064, 3.114, 20.03], [1.992, 4.729, 19.761], [10.049, 4.728, 16.189], [3.336, 8.259, 24.054], [7.294, 6.517, 23.68], [1.878, 1.483, 19.844], [9.961, 4.772, 22.585], [3.914, 6.62, 18.21], [6.067, 3.914, 16.724], [7.289, 3.022, 23.68], [3.301, 6.498, 22.105], [8.324, 6.4, 19.824], [3.001, 9.94, 19.927], [9.961, 8.267, 22.596], [3.295, 10.021, 22.109], [3.296, 3.008, 22.1], [3.334, 4.755, 24.06], [9.961, 1.27, 22.592], [0.894, 1.27, 24.122], [0.891, 4.77, 24.117], [7.292, 10.019, 23.688], [5.73, 8.319, 18.855], [9.727, 4.896, 20.472], [0.573, 3.02, 22.301], [2.045, 10.015, 23.697], [6.145, 8.265, 24.111], [0.574, 10.017, 22.314], [8.624, 3.272, 20.019], [5.952, 4.493, 18.835], [6.14, 4.768, 24.109], [2.611, 4.517, 16.169], [8.581, 4.776, 24.05], [9.762, 6.866, 16.004], [5.468, 1.225, 18.727], [6.758, -0.284, 19.11], [8.489, 2.747, 16.094], [2.044, 6.512, 23.69], [0.418, 8.273, 18.516], [4.419, 8.259, 20.433], [4.704, 1.269, 22.589], [9.775, 8.206, 20.386], [6.142, 1.275, 24.112], [9.484, 1.27, 20.379], [6.497, 6.441, 18.561], [4.712, 8.263, 22.587], [0.324, 1.065, 18.593], [5.82, 10.018, 22.303], [8.843, 9.984, 12.287], [2.045, 3.016, 23.688], [5.826, 6.514, 22.289], [0.688, 1.28, 16.648], [2.974, 6.188, 16.449], [1.31, 10.204, 15.572], [2.539, 3.834, 13.143], [4.308, 9.966, 18.451], [7.114, 0.598, 14.523], [6.569, 2.646, 15.598], [3.448, 2.13, 13.443], [1.604, 9.954, 18.439], [1.196, 9.162, 13.89], [4.963, 6.288, 15.727], [3.214, 0.372, 12.67], [3.017, 9.803, 15.952], [5.064, 10.213, 15.418], [6.368, 7.375, 15.386], [6.043, 8.63, 16.782], [9.24, 7.088, 18.029], [6.835, 3.671, 13.976], [4.797, 1.958, 14.695], [9.919, 0.597, 14.619], [5.968, 1.182, 16.775], [8.406, 8.413, 15.182], [1.909, 8.033, 19.938], [0.277, 2.729, 14.712], [8.539, 10.035, 14.15], [9.581, 9.971, 18.452], [8.163, 4.571, 18.187]]}, "notes_on_the_results": {"known_limit": "Where our DFT code holds a lanthanide's 4f shell in the core, it uses pslibrary's PAW files with an added f projector. That projector was set by agreement with VASP, so a repeat in VASP isn't wholly independent. "}, "run_times": ["melt and quench of 2 cells with the learned potential PET-MAD, 64 runs (170 atoms): 2,602 to 6,623 s each on 4 vCPUs (AMD EPYC, Intel Xeon).", "r²SCAN relaxation in our DFT code, 128 runs (170 atoms): 112 to 731 s each on 16 vCPUs (AMD EPYC, Intel Xeon).", "HSE06 single point in our DFT code, 4 runs (170 atoms): 587 to 910 s each on 16 vCPUs (AMD EPYC, Intel Xeon)."]}